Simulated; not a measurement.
{"formula": "Rh3Te2", "space_group": "P2_1/m", "property": "Bader charges", "method": {"name": "r²SCAN, with Bader's analysis of the density", "program": "our DFT code", "known_error": "In our tests on over 100 crystals, our DFT code's and VASP's mean charges of an element differed by 0.01 e in the median, and by about 0.3 e at most, in perchlorates, where our DFT code's match a calculation with all the electrons."}, "notes": ["Sites are numbered by element in the order of the structure's list, and are given only where an element's atoms differ by 0.05 e or more.", "A Bader charge is not an oxidation state: in a salt it's usually smaller, and in an alloy it also counts how the atoms share the space.", "Our own script averages the atoms' charges, and gives any maximum of the density on a bond between two like atoms of a non-metal or metalloid to those atoms.", "Electrons between the atoms, as in an electride, count as an atom's unless the density has a maximum there.", "The values leave out spin–orbit coupling."], "structure": {"cell": {"a": 6.401, "b": 3.951, "c": 7.974, "beta": 95.45}, "sites": [["Rh", "2e", 0.0026, 0.25, 0.1264], ["Rh", "2e", 0.345, 0.25, 0.9005], ["Rh", "2e", 0.9959, 0.25, 0.627], ["Te", "2e", 0.7322, 0.25, 0.8602], ["Te", "2e", 0.7341, 0.25, 0.3561]], "relaxed_in": "r²SCAN", "starting_structure": "a calculated one from the Alexandria database"}, "values": {"mean_charges_e": {"Rh": -0.2, "Te": 0.3}, "charges_of_unlike_sites_e": {"Rh1": -0.22, "Rh2": -0.17, "Rh3": -0.2, "Te1": 0.35, "Te2": 0.25}, "mean_basin_volumes_Å3": {"Rh": 16.9, "Te": 24.8}}, "ground_state": {"method": "r²SCAN", "program": "our DFT code", "energy_above_hull_meV_per_atom": 9, "magnetic_order": "none"}, "run_times": {"this_property": ["Our DFT code, r²SCAN single point with Bader charges (10 atoms, 448 k-points): 16 s on 16 vCPUs (AMD EPYC)."]}}